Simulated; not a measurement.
{"formula": "IrIn2Sn", "space_group": "Cmcm", "property": "relaxed structure and formation energy", "method": {"name": "r²SCAN", "program": "our DFT code", "known_error": "On alloys and other crystals with few anions or none in our tests, it missed measured formation enthalpies by 0.05 eV per atom and volumes by 1.5% on average. Its competing phases and elements may have used any of our builds. Put on one zero, their energies agreed within 0.13 meV per atom in nine of ten, but about one magnetic run in fifty ended in another state."}, "notes": ["A learned potential took the relaxation's first steps, and DFT finished it. No distortion of lower symmetry was looked for, except any that an order of spins or orbitals brings, so the crystal may be unstable against one.", "The values with spin–orbit coupling rest on a further run, with no atom moved. All the others leave it out. In our tests on six compounds, our DFT code and VASP differed by 0.01 eV per atom on average in the coupling's effect on the formation energy.", "The hull is built from a list of measured and predicted phases of these elements, in the same method. Most of those were relaxed by a learned potential and then loosely by DFT, which in a few left the potential's cell as it was.", "In our tests the cohesive energies of 22 transition metals missed by 0.4 eV per atom on average, and a compound carries its elements' errors in proportion.", "The states at the Fermi level are averaged over about 0.1 eV.", "The formation energy is relative to fcc Ir, tetragonal In and grey Sn.", "Our list of phases has no other structure of this formula, so none was compared.", "r²SCAN puts grey tin, the reference for Sn, about 0.1 eV per atom too far below white tin, the metal (against the real difference in Mehl et al., arXiv:2010.07168). So a metal's formation energy can be about 0.1 eV too high for each Sn atom, as our fit to measured intermetallics also finds, with a wide scatter. That changes its energy above the hull only where elemental Sn is a competing phase."], "structure": {"cell": {"a": 3.974, "b": 9.443, "c": 9.027}, "sites": [["Ir", "4c", 0, 0.2231, 0.25], ["In", "8f", 0, 0.3586, 0.5489], ["Sn", "4c", 0, 0.9295, 0.25]], "relaxed_in": "r²SCAN", "before_relaxation": {"source": "a calculated one from the Alexandria database", "space_group": "Cmcm", "cell": {"a": 3.974, "b": 9.598, "c": 9.088}, "sites": [["Ir", "4c", 0, 0.2241, 0.25], ["In", "8f", 0, 0.3594, 0.5483], ["Sn", "4c", 0, 0.9299, 0.25]]}}, "values": {"formation_energy_eV_per_atom": -0.165, "energy_above_hull_meV_per_atom": 124, "cohesive_energy_eV_per_atom": 3.96, "band_gap_eV": 0.0, "states_at_fermi_level_per_eV_per_atom": 0.33, "unenhanced_sommerfeld_coefficient_mJ_per_K2_per_mol_of_atoms": 0.78, "density_g_per_cm3": 10.6, "volume_Å3_per_atom": 21.17, "magnetic_order": "none", "formation_energy_with_spin_orbit_eV_per_atom": -0.154, "band_gap_with_spin_orbit_eV": 0.0, "states_at_fermi_level_with_spin_orbit_per_eV_per_atom": 0.35, "dimensions_of_bonding": 3, "is_polar": false, "nearest_neighbours_Å": {"Ir–Sn": 2.77, "Ir–In": 2.8}, "neighbours": {"Ir": "3 Sn (1 at 2.77 and 2 at 2.78 Å) and 6 In (4 at 2.80 and 2 at 2.99 Å)", "In": "3 Ir (2 at 2.80 and 1 at 2.99 Å), 3 In (1 at 2.81 and 2 at 2.99 Å) and 5 Sn (1 at 3.27, 2 at 3.35 and 2 at 3.42 Å)", "Sn": "3 Ir (1 at 2.77 and 2 at 2.78 Å) and 10 In (2 at 3.27, 4 at 3.35 and 4 at 3.42 Å)"}, "shortest_distances_of_other_pairs_Å": {"Ir–Ir": 3.97, "Sn–Sn": 3.97}, "lowest_mixture_of_other_formulas": [{"formula": "Ir3In3Sn4", "space_group": "Im-3m", "share_of_atoms": 0.595, "formation_energy_eV_per_atom": -0.346, "structure_is_from": "our own calculations"}, {"formula": "Ir2In9", "space_group": "P2_1/c", "share_of_atoms": 0.393, "formation_energy_eV_per_atom": -0.212, "structure_is_by_analogy": true}, {"formula": "Sn", "share_of_atoms": 0.012}], "energy_above_that_mixture_meV_per_atom": 124}, "notes_on_the_results": {"notes": ["No moments survive from a start with parallel spins."]}, "run_times": {"relaxation_and_ground_state": ["The learned potential PET-MAD, first guess at the structure, which DFT may not use (8 atoms): 15 s on 4 vCPUs (Intel Xeon).", "Our DFT code, r²SCAN single point, 4 runs (8 atoms): from 5 s (192 k-points, light settings) to 13 s (640 k-points) on 4 vCPUs (AMD EPYC), summing to 38 s.", "Our DFT code, r²SCAN relaxation (8 atoms, 240 k-points, 6 steps): 10 s on 16 vCPUs (AMD EPYC).", "Our DFT code, r²SCAN single point with band energies (8 atoms, 320 k-points, bands at 242 k-points): 13 s on 16 vCPUs (AMD EPYC).", "Our DFT code, r²SCAN single point with density of states (8 atoms, 108 k-points, 864-point k-mesh for the density of states): 11 s on 4 vCPUs (AMD EPYC).", "Our DFT code, r²SCAN+SOC single point with density of states (8 atoms, 108 k-points, 864-point k-mesh for the density of states): 23 s on 16 vCPUs (Intel Xeon).", "Together these used 17 vCPU-minutes."]}}